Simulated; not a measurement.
{"material": "amorphous Si₈₈Na₁₂ oxide", "family": "silicate glasses and oxynitrides", "design": {"base": "Si", "second": "Na", "second_percent": 12, "third": null, "third_percent": 0, "fourth": null, "fourth_percent": 0, "nitrogen": 0}, "nominal_atomic_percent": {"Na": 4.26, "O": 64.54, "Si": 31.21}, "method": "One cell of this glass, which learned potentials quenched from the melt and DFT then relaxed. One cell's values scatter about the glass's. Springs kept the hot anions from pairing. So fast a quench leaves more disorder than a real glass has, and the composition may really crystallise or unmix. VASP then calculated the cells in r²SCAN+rVV10 at one k-point, without spin. A cell counts as relaxed if no force is over 0.15 eV/Å. A learned potential proposes how the ions follow a strain or a field, and directions in which it slides are pinned. That can leave one cell's modulus a fifth too high. The moduli are Voigt's averages, an upper bound. Neighbours are counted within 1.32 times the cation's usual distance to its three nearest anions, and their means are over the cations. The mean bond length averages each kind of bond's median. The formation energy is from the elements' crystals and molecules, whose runs had their own cutoff and k-meshes, with no correction. The electrons' responses are plain r²SCAN's. The spectrum is of independent electrons on a finer mesh, with the empty bands raised by HSE06's shift. Tauc's line is fitted where α is 30,000 to 200,000 per cm, and no gap is given where it ends well below the cells' lowest transitions. The index is at 633 nm, from ε∞ in a finite field, with that spectrum's dispersion.", "check_against_measurements": {"summary": "Against measurements on dense films and bulk glasses of oxides and oxynitrides, this method's mean error, and its root-mean-square error in a change, were: density 1% low and 5% (45 cases); Young's modulus 18% low and 21% (29 cases); index 1% high and 3% (34 cases); dielectric constant κ 3% low and 37% (76 cases); Tauc gap 13% low and 23% (31 cases, and 1 with no value). Over amorphous materials of all sorts, they were 1% high and 2% for 50 bond lengths, and 1% high and 13% for 53 coordination numbers. No formation energy or thermal conductivity was compared.", "properties": {"density": {"bar": "met", "least_change_taken_as_resolved": "12%"}, "Young's modulus": {"bar": "missed, with an error in a change of 21% (23% among films), against a bar of 11% and 64% for predicting no change", "least_change_taken_as_resolved": "26%"}, "refractive index": {"bar": "missed, with an error in a change of 4.1% among films, against a bar of 3.5% and 19% for predicting no change", "least_change_taken_as_resolved": "7%"}, "dielectric constant κ": {"bar": "missed, with an error in a change of 37% (45% among films), against a bar of 15% and 90% for predicting no change", "least_change_taken_as_resolved": "45%"}, "Tauc gap": {"bar": "missed, with an error in a change of 23%, against a bar of 9% and 39% for predicting no change", "least_change_taken_as_resolved": "26%"}, "mean bond length": {"bar": "missed, with an error in a change of 2.7% among films, against a bar of 2% and 22% for predicting no change", "least_change_taken_as_resolved": "4%"}, "mean coordination number": {"bar": "missed, with an error in a change of 13% (15% among films), against a bar of 10% and 69% for predicting no change", "least_change_taken_as_resolved": "17%"}}}, "atoms_in_the_cell": {"Na": 4, "O": 64, "Si": 31}, "density_g_per_cm3": 2.238, "youngs_modulus_gpa": 68.405, "mean_coordination": 4.114, "mean_bond_length_angstrom": 1.735, "formation_energy_ev_per_atom": -2.903, "static_dielectric_constant": 4.299, "refractive_index": 1.463, "tauc_gap_ev": 7.079, "bulk_modulus_gpa": 47.424, "shear_modulus_gpa": 27.153, "electronic_dielectric_constant": 2.116, "hse06_gap_between_levels_at_gamma_ev": 5.174, "failures": [], "structure_from_the_learned_potential": {"cubic_cell_side_angstrom": 11.395, "positions_angstrom": {"Na": [[4.496, 0.46, 6.192], [5.075, 2.04, 8.834], [9.236, 0.673, 1.767], [1.946, 6.812, 0.445]], "O": [[3.352, 8.188, 5.304], [2.38, 0.335, 1.401], [2.631, 9.988, 3.485], [3.256, 7.487, 2.74], [4.023, 5.015, 2.096], [9.142, 1.966, 11.05], [2.735, 2.911, 1.05], [8.678, 7.486, 3.385], [4.697, 0.741, 4.019], [7.379, 0.333, 4.064], [1.344, 9.173, 0.393], [10.436, 4.629, 1.005], [0.616, 6.777, 7.779], [1.039, 7.911, 4.0], [3.003, 6.015, 6.827], [8.801, 9.924, 9.723], [0.833, 5.679, 5.461], [0.09, 6.13, 10.423], [1.464, 5.026, 1.868], [10.453, 8.293, 1.501], [6.12, 9.815, 9.961], [6.342, 1.576, 2.037], [5.207, 9.059, 0.939], [4.427, 5.967, 4.535], [1.638, 10.698, 9.468], [7.71, 8.261, 1.157], [9.835, 7.266, 8.833], [10.521, 2.558, 7.484], [10.276, 7.526, 5.369], [7.434, 11.29, 0.278], [6.485, 2.81, 4.333], [8.235, 9.357, 5.175], [10.459, 10.541, 0.217], [6.408, 9.343, 3.245], [8.309, 3.012, 6.164], [3.81, 0.336, 8.267], [9.018, 5.247, 10.221], [0.398, 1.657, 0.344], [5.366, 7.091, 6.742], [7.781, 6.817, 5.774], [5.82, 2.158, 6.837], [1.279, 4.196, 7.639], [10.64, 0.57, 9.554], [6.535, 2.262, 10.902], [2.538, 3.394, 3.648], [5.779, 6.92, 2.379], [7.356, 6.284, 8.308], [11.2, 9.107, 9.54], [8.868, 10.006, 2.739], [3.559, 9.411, 10.467], [2.625, 1.526, 10.323], [1.738, 7.802, 9.672], [7.497, 0.645, 9.213], [4.904, 0.178, 0.113], [11.009, 3.454, 10.093], [0.001, 3.243, 3.15], [0.322, 10.459, 2.454], [6.354, 4.696, 6.332], [10.853, 5.869, 3.32], [1.376, 1.001, 3.739], [9.478, 4.949, 7.62], [1.454, 1.551, 8.002], [8.214, 3.055, 8.808], [0.93, 2.634, 5.626]], "Si": [[6.074, 1.366, 3.681], [10.328, 10.39, 9.981], [0.046, 6.752, 4.558], [4.91, 9.986, 11.046], [6.265, 8.395, 1.927], [10.712, 1.903, 10.538], [11.326, 4.675, 2.353], [8.979, 8.47, 2.144], [2.049, 1.586, 0.416], [10.496, 4.88, 10.778], [7.879, 2.035, 9.978], [6.227, 1.013, 0.566], [8.731, 7.805, 4.988], [4.405, 6.332, 2.969], [0.71, 2.732, 7.221], [7.457, 10.688, 10.11], [11.378, 9.594, 1.146], [2.745, 4.042, 2.185], [2.443, 0.631, 8.933], [1.428, 5.669, 6.982], [4.034, 6.811, 5.886], [0.093, 7.389, 9.213], [6.664, 3.113, 5.941], [1.202, 2.564, 4.072], [1.958, 9.3, 10.223], [9.132, 3.372, 7.476], [8.893, 5.984, 8.746], [2.568, 8.43, 3.9], [6.715, 6.179, 6.807], [1.762, 11.163, 2.792], [7.664, 10.175, 3.878]]}}, "structure_relaxed_by_dft": {"cubic_cell_side_angstrom": 11.38, "positions_angstrom": {"Na": [[4.345, 0.54, 6.119], [5.177, 1.818, 8.839], [9.263, 0.689, 1.769], [1.99, 6.774, 0.387]], "O": [[3.316, 8.149, 5.294], [2.408, 0.302, 1.359], [2.651, 9.959, 3.463], [3.268, 7.456, 2.726], [4.056, 4.991, 2.089], [9.156, 1.961, 11.051], [2.756, 2.889, 1.074], [8.644, 7.504, 3.394], [4.591, 0.802, 3.941], [7.27, 0.332, 4.15], [1.34, 9.128, 0.404], [10.448, 4.596, 0.985], [0.63, 6.79, 7.741], [1.026, 7.906, 3.943], [3.017, 5.966, 6.823], [8.801, 9.892, 9.729], [0.857, 5.686, 5.422], [0.109, 6.115, 10.389], [1.483, 5.021, 1.862], [10.421, 8.313, 1.526], [6.121, 9.779, 9.973], [6.367, 1.557, 2.057], [5.168, 9.052, 0.961], [4.441, 5.955, 4.53], [1.603, 10.729, 9.529], [7.693, 8.302, 1.158], [9.829, 7.254, 8.803], [10.478, 2.545, 7.441], [10.271, 7.52, 5.354], [7.445, 11.27, 0.298], [6.418, 2.834, 4.324], [8.209, 9.348, 5.202], [10.473, 10.539, 0.209], [6.38, 9.337, 3.262], [8.241, 2.992, 6.159], [3.76, 0.269, 8.211], [9.015, 5.236, 10.205], [0.438, 1.65, 0.309], [5.357, 7.105, 6.733], [7.782, 6.801, 5.791], [5.736, 2.157, 6.81], [1.23, 4.201, 7.615], [10.603, 0.571, 9.516], [6.549, 2.265, 10.916], [2.55, 3.427, 3.672], [5.798, 6.91, 2.38], [7.331, 6.278, 8.32], [11.201, 9.092, 9.513], [8.829, 10.039, 2.776], [3.546, 9.424, 10.447], [2.691, 1.543, 10.298], [1.747, 7.802, 9.644], [7.483, 0.636, 9.23], [4.918, 0.185, 0.104], [11.003, 3.444, 10.046], [0.021, 3.235, 3.144], [0.343, 10.468, 2.453], [6.324, 4.704, 6.337], [10.827, 5.86, 3.294], [1.431, 1.013, 3.707], [9.437, 4.936, 7.595], [1.418, 1.569, 8.04], [8.2, 3.039, 8.804], [0.941, 2.593, 5.625]], "Si": [[6.01, 1.382, 3.684], [10.329, 10.375, 9.959], [0.044, 6.749, 4.523], [4.896, 9.97, 11.043], [6.248, 8.399, 1.935], [10.719, 1.896, 10.506], [11.325, 4.666, 2.339], [8.95, 8.501, 2.165], [2.09, 1.576, 0.4], [10.5, 4.865, 10.749], [7.887, 2.032, 9.989], [6.238, 1.011, 0.584], [8.718, 7.8, 5.001], [4.427, 6.311, 2.961], [0.687, 2.726, 7.212], [7.46, 10.653, 10.121], [11.374, 9.587, 1.159], [2.765, 4.036, 2.192], [2.434, 0.637, 8.927], [1.427, 5.664, 6.953], [4.027, 6.789, 5.88], [0.104, 7.379, 9.185], [6.598, 3.121, 5.935], [1.226, 2.564, 4.07], [1.945, 9.299, 10.22], [9.09, 3.358, 7.455], [8.876, 5.978, 8.734], [2.564, 8.402, 3.874], [6.697, 6.183, 6.814], [1.804, 11.149, 2.772], [7.619, 10.179, 3.922]]}}, "run_times": ["melt and quench on the learned potential PET-MAD-S 1.6 (with VASP's single points, to correct its pressure), 5 runs (99 atoms): 3,536 to 7,192 s each on 4 vCPUs (AMD EPYC, Intel Xeon).", "r²SCAN+rVV10 relaxation in VASP, 6 runs (99 to 102 atoms): 527 to 3,554 s each on 16 vCPUs (AMD EPYC).", "r²SCAN response to a field in VASP, 4 runs (99 atoms): 1,320 to 2,521 s each on 16 vCPUs (AMD EPYC).", "r²SCAN response to a field in VASP (again, by damped steps, as the Born charges had missed their sum rule), 3 runs (99 atoms): 953 to 2,327 s each on 16 vCPUs (AMD EPYC, Intel Xeon).", "r²SCAN+rVV10 force constants in VASP, 4 runs (99 atoms): 998 to 1,374 s each on 16 vCPUs (AMD EPYC, Intel Xeon).", "r²SCAN+rVV10 elastic constants in VASP, 6 runs (99 to 102 atoms): 1,428 to 3,071 s each on 16 vCPUs (AMD EPYC, Intel Xeon).", "HSE06 levels in VASP, 4 runs (99 atoms): 138 to 206 s each on 16 vCPUs (AMD EPYC, Intel Xeon).", "r²SCAN optical spectrum in VASP, 4 runs (99 atoms): 458 to 613 s each on 16 vCPUs (AMD EPYC, Intel Xeon).", "melt and quench on the learned potential PET-MAD-S 1.6 (102 atoms): 4,654 s on 4 vCPUs (AMD EPYC)."]}